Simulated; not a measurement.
{"formula": "K3Tl3CdF8", "space_group": "R-3m", "property": "effective masses", "method": {"name": "r²SCAN without spin–orbit coupling or phonons, as the bare bands' conductivity masses, averaged over each edge's carriers at 300 K", "program": "The DFT code and BoltzTraP2 26.3.1"}, "notes": ["A carrier's mass is the harmonic mean over directions.", "The distance to the next band is the least at one k-point, among the states within 0.1 eV of the edge.", "A density-of-states mass gives the effective density of states at 300 K, and can lie under the conductivity mass where a band isn't parabolic.", "Spin–orbit coupling on its heavy atoms can change the masses markedly.", "Coordinates of k are in the reciprocal axes of the conventional cell.", "The remaining notes are on the crystal's structure and ground state.", "Without spin–orbit coupling, the gap in r²SCAN of a halide of Tl or Pb is typically about 10% too narrow.", "With spin–orbit coupling a gap in r²SCAN is usually too narrow, so it needn't be nearer the real one than the gap without."], "caution": "Some of these results are doubtful; see the notes after them.", "values": {"electron_mass_mₑ": 0.67, "electron_masses_by_direction_mₑ": {"in the ab plane": 0.47, "along c": 4.8}, "electron_density_of_states_mass_mₑ": 0.92, "effective_density_of_conduction_states_at_300_K_per_cm3": 2.2e+19, "conduction_bottom_at": "zone-boundary point k = (0, 0, 1.5)", "distance_to_the_next_conduction_band_eV": 0.1, "hole_mass_mₑ": 13, "hole_masses_by_direction_mₑ": {"in the ab plane": 13, "along c": 16}, "hole_density_of_states_mass_mₑ": 11, "effective_density_of_valence_states_at_300_K_per_cm3": 9.6e+20, "valence_top_at": "zone-boundary point k = (0, 0, 1.5)", "distance_to_the_next_valence_band_eV": 0.0}, "structure": {"cell": {"a": 7.546, "c": 18.98}, "sites": [["K", "9d", 0.5, 0, 0.5], ["Tl", "9e", 0.5, 0, 0], ["Cd", "3b", 0, 0, 0.5], ["F", "6c", 0, 0, 0.2439], ["F", "18h", 0.1423, 0.8577, 0.567]], "relaxed_in": "r²SCAN", "starting_structure": "a calculated one from the Alexandria database"}, "ground_state": {"method": "r²SCAN", "program": "dft", "energy_above_hull_meV_per_atom": 32, "magnetic_order": "none"}, "notes_on_the_results": {"notes": ["Two bands meet at the valence top, to within 5 meV."], "on_the_method": {"known_error": "We have no test on bands as narrow as its holes', whose masses depend strongly on the functional, and whose real carriers often hop as small polarons."}}, "run_times": {"this_property": ["r²SCAN single point with band energies (15 atoms, 3×3×3 k-mesh, bands at 32 k-points): 18 s on 4 vCPUs (Intel Xeon).", "r²SCAN single point with band energies, 4 runs (15 atoms, 3×3×3 k-mesh): from 12 s (bands at 176 k-points) to 18 s (bands at 320 k-points) on 16 vCPUs (Intel Xeon), summing to 62 s.", "BoltzTraP2, band interpolation and Boltzmann transport (15 atoms, 5 bands, 351 irreducible k-points): 3 s on 4 vCPUs (AMD EPYC).", "Together these used 18 vCPU-minutes."]}}